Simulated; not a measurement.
{"formula": "AgCuI2", "space_group": "Pmn2_1", "property": "spin–orbit splittings at the band edges", "method": {"name": "r²SCAN with spin–orbit coupling", "program": "dft", "known_error": "In our tests on 11 semiconductors with no atom heavier than tellurium, r²SCAN's split-off energies were typically 5% under the measured ones (in Carrier and Wei, arXiv:cond-mat/0403409), while its gaps are usually too narrow, and its spin splittings have had only one test against measurement (Sakano et al., arXiv:1205.3005)."}, "notes": ["The bands, and so the gap, were made self-consistent with spin–orbit coupling, with no atom moved.", "The remaining notes are on the crystal's structure and ground state.", "r²SCAN binds monovalent Cu in halides too weakly against divalent Cu and the metal, by 0.3 to 0.5 eV for each Cu atom in our tests against measurement. So it makes the real CuCl, CuBr and CuI unstable, and halides with less Cu too stable.", "r²SCAN+rVV10 puts Cu's and Ag's filled d levels too high, so such a compound's gap is typically 1 to 2 eV too narrow, and can close.", "With spin–orbit coupling a gap in r²SCAN+rVV10 is usually too narrow, so it needn't be nearer the real one than the gap without."], "structure": {"cell": {"a": 4.337, "b": 8.924, "c": 6.263}, "sites": [["Ag", "2a", 0, 0.1398, 0], ["Cu", "2a", 0, 0.6148, 0.0111], ["I", "2a", 0, 0.3943, 0.7404], ["I", "2a", 0, 0.861, 0.7908]], "relaxed_in": "r²SCAN+rVV10", "starting_structure": "a calculated one from the Alexandria database"}, "values": {"r²SCAN_gap_without_the_coupling_eV": 1.5, "r²SCAN_gap_with_the_coupling_eV": 1.36, "valence_top_at": "Γ", "conduction_bottom_at": "Γ", "valence_split_off_energy_eV": 0.39, "valence_spin_splitting_meV": 0, "valence_spin_splitting_coefficient_α_eV_Å": 0.09, "conduction_spin_splitting_meV": 0, "conduction_spin_splitting_coefficient_α_eV_Å": "under 0.05"}, "ground_state": {"method": "r²SCAN+rVV10", "program": "dft", "energy_above_hull_meV_per_atom": 30, "magnetic_order": "none"}, "notes_on_the_results": {"notes": ["Without the coupling, the valence edge at Γ has three levels within 32 meV. With it, the second pair of levels there lies 17 meV lower than the first, and the third 395 meV lower. That fits one threefold level which the crystal field has split, with a split-off energy of 386 meV, though the levels' orbitals weren't examined.", "Without the coupling, the conduction edge isn't a threefold level that lies clear of the other bands, so it gets no split-off energy.", "Spins at the valence edge: the band's two branches lie within 1 meV of each other. Near Γ they part by 2αk, with a linear coefficient α of 0.09 eV Å along [1 0 0], 0.05 along [0 1 0], and next to nothing at right angles to both. The spins keep mostly to one axis, along [0 1 0]. Their component along it makes up 98% of their squared length, with each direction of k weighted by its splitting squared. But the spin–orbit field that splits the branches keeps less to one axis than the spins do, since they follow it more fully along some axes than along others. The field's share, which is the largest α² over the sum of α² along α's three principal axes, is 75%, and counts as the overall share. Rashba's pattern makes up 63% of the spins' squared length, with the same weights.", "Spins at the conduction edge: the band's two branches lie within 1 meV of each other. Near Γ they have no splitting that is linear in k, or one with a coefficient under 0.05 eV Å."]}, "run_times": {"this_property": ["r²SCAN single point, 2 runs (8 atoms): 4 s (36 k-points) and 9 s (144 k-points) on 4 vCPUs (AMD EPYC).", "r²SCAN single point with band energies, 2 runs (8 atoms, 36 k-points): 4 s (bands at 4 k-points) and 13 s (bands at 78 k-points) on 4 vCPUs (AMD EPYC).", "r²SCAN+SOC single point with band energies (8 atoms, 36 k-points, with a search for the band edges over many further k-points): 63 s on 16 vCPUs (Intel Xeon).", "Together these used 19 vCPU-minutes."]}}